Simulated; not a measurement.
{"formula": "Sc3ZrO6", "space_group": "P2_1/m", "property": "relaxed structure and formation energy", "method": {"name": "r²SCAN", "program": "dft", "known_error": "On oxides and halides in our tests, it missed measured formation enthalpies by 0.07 eV per atom and volumes by 1% on average. Its competing phases and elements may have used one too. Put on one zero, their energies agreed within 0.13 meV per atom in nine of ten, but about one magnetic run in fifty ended in another state."}, "notes": ["A learned potential took the relaxation's first steps, and DFT finished it. No distortion of lower symmetry was looked for, except any that an order of spins or orbitals brings, so the crystal may be unstable against one.", "The hull is built from a list of measured and predicted phases of these elements, in the same method. Most of those were relaxed by a learned potential and then loosely by DFT, which in a few left the potential's cell as it was.", "In our tests the cohesive energies of 22 transition metals missed by 0.4 eV per atom on average, and a compound carries its elements' errors in proportion.", "The states at the Fermi level are averaged over about 0.1 eV.", "A label such as Sc1 counts that element's sites, in the structure's order.", "The formation energy is relative to hcp Sc (ferromagnetic in r²SCAN, unlike the real metal; the moments lower that metal by about 40 meV per Sc atom), ω-Zr (lower in r²SCAN than its usual form) and O₂ molecules.", "Our list of phases has no other structure of this formula, so none was compared."], "structure": {"cell": {"a": 8.507, "b": 3.117, "c": 8.731, "beta": 107.01}, "sites": [["Sc", "2e", 0.0669, 0.25, 0.169], ["Sc", "2e", 0.3308, 0.25, 0.9165], ["Sc", "2e", 0.8217, 0.25, 0.4909], ["Zr", "2e", 0.451, 0.25, 0.3085], ["O", "2e", 0.0319, 0.25, 0.3929], ["O", "2e", 0.097, 0.25, 0.9338], ["O", "2e", 0.3848, 0.25, 0.5347], ["O", "2e", 0.5789, 0.25, 0.9077], ["O", "2e", 0.6867, 0.25, 0.2468], ["O", "2e", 0.762, 0.25, 0.7239]], "relaxed_in": "r²SCAN", "before_relaxation": {"source": "a calculated one from the Alexandria database", "space_group": "P2_1/m", "cell": {"a": 8.582, "b": 3.147, "c": 8.799, "beta": 107.05}, "sites": [["Sc", "2e", 0.0673, 0.25, 0.1689], ["Sc", "2e", 0.3304, 0.25, 0.9166], ["Sc", "2e", 0.8221, 0.25, 0.4908], ["Zr", "2e", 0.4511, 0.25, 0.3079], ["O", "2e", 0.0327, 0.25, 0.3933], ["O", "2e", 0.0965, 0.25, 0.9333], ["O", "2e", 0.3851, 0.25, 0.5351], ["O", "2e", 0.5788, 0.25, 0.9078], ["O", "2e", 0.6874, 0.25, 0.2467], ["O", "2e", 0.7617, 0.25, 0.7238]]}}, "values": {"formation_energy_eV_per_atom": -3.675, "energy_above_hull_meV_per_atom": 70, "cohesive_energy_eV_per_atom": 7.16, "band_gap_eV": 0.0, "states_at_fermi_level_per_eV_per_atom": 0.06, "unenhanced_sommerfeld_coefficient_mJ_per_K2_per_mol_of_atoms": 0.14, "density_g_per_cm3": 4.83, "volume_Å3_per_atom": 11.07, "magnetic_order": "none", "dimensions_of_bonding": 3, "is_polar": false, "nearest_neighbours_Å": {"Sc–O": 2.04, "Zr–O": 2.21}, "neighbours": {"Sc1 and Sc2": "6 O at 2.04 to 2.16 Å [ScO₆ octahedron, angles 81 to 100°]", "Sc3": "7 O at 2.07 to 2.31 Å", "Zr": "8 O at 2.21 to 2.40 Å", "O1 and O2": "4 Sc at 2.04 to 2.20 Å", "O3": "3 Zr (1 at 2.21 and 2 at 2.27 Å) and 2 Sc at 2.31 Å", "O4": "3 Sc (1 at 2.13 and 2 at 2.16 Å) and 2 Zr at 2.40 Å", "O5": "3 Sc (2 at 2.09 and 1 at 2.10 Å) and 1 Zr at 2.22 Å", "O6": "3 Sc (2 at 2.15 and 1 at 2.24 Å) and 2 Zr at 2.34 Å"}, "shortest_distances_of_other_pairs_Å": {"Sc–Zr": 3.09, "Sc–Sc": 3.12, "Zr–Zr": 3.12}, "lowest_mixture_of_other_formulas": [{"formula": "Sc2O3", "space_group": "Ia-3", "share_of_atoms": 0.75, "formation_energy_eV_per_atom": -3.857, "structure_is_from": "the Materials Project"}, {"formula": "ZrO2", "space_group": "P2_1/c", "share_of_atoms": 0.15, "formation_energy_eV_per_atom": -3.742, "structure_is_from": "the Materials Project"}, {"formula": "ZrO", "space_group": "P-62m", "share_of_atoms": 0.1, "formation_energy_eV_per_atom": -2.905, "structure_is_by_analogy": true}], "energy_above_that_mixture_meV_per_atom": 70}, "notes_on_the_results": {"notes": ["Through its 6 O, Sc1 shares edges with 6 Sc and 1 Zr, and corners with 4 Sc (Sc–O–Sc 118 to 137°) and 2 Zr. Through its 6 O, Sc2 shares edges with 4 Sc and 3 Zr, and corners with 5 Sc (Sc–O–Sc 118 to 127°) and 2 Zr. Through its 7 O, Sc3 shares a face with 1 Zr, edges with 6 Sc and 2 Zr, and corners with 3 Sc and 2 Zr. Through its 8 O, Zr shares faces with 1 Sc and 2 Zr, edges with 6 Sc and 2 Zr, and corners with 6 Sc.", "No lower state came from starting with parallel or opposed spins.", "Its electrons could fill whole bands, but these overlap the next by at least 1.78 eV."]}, "run_times": {"relaxation_and_ground_state": ["The learned potential PET-MAD, first guess at the structure, which DFT may not use (20 atoms): 19 s on 4 vCPUs (Intel Xeon).", "r²SCAN single point, 13 runs: from 9 s (20 atoms, 96 k-points, light settings) to 2.0 min (40 atoms, 48 k-points, spin-polarised, light settings) on 4 vCPUs, summing to 8.8 min.", "r²SCAN relaxation (20 atoms, 180 k-points, 6 steps): 25 s on 16 vCPUs (Intel Xeon).", "r²SCAN single point with band energies (20 atoms, 210 k-points, bands at 306 k-points): 37 s on 16 vCPUs (AMD EPYC).", "Together these used 53 vCPU-minutes."]}}